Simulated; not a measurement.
{"formula": "LiUO2(AsO4)", "space_group": "P-1", "property": "effective masses", "method": {"name": "r²SCAN without spin–orbit coupling or phonons, as the bare bands' conductivity masses, averaged over each edge's carriers at 300 K", "program": "The DFT code and BoltzTraP2 26.3.1"}, "notes": ["A carrier's mass is the harmonic mean over directions.", "The distance to the next band is the least at one k-point, among the states within 0.1 eV of the edge.", "A density-of-states mass gives the effective density of states at 300 K, and can lie under the conductivity mass where a band isn't parabolic.", "Values are capped at 50 mₑ. A heavier mass is only rough, and the interpolation's noise can make it far too light.", "In reality an actinide's 5f bands are much changed by spin–orbit coupling and by correlation, which are left out, so the figures for any edge that is made of them are only a rough guide.", "Coordinates of k are in the reciprocal axes of the conventional cell.", "The remaining notes are on the crystal's structure and ground state.", "Where empty 5f levels set the gap, that in r²SCAN can be far narrower than a hybrid functional's, and we haven't tested it against measurement.", "With spin–orbit coupling a gap in r²SCAN is usually too narrow, so it needn't be nearer the real one than the gap without."], "caution": "Some of these results are doubtful; see the notes after them.", "values": {"electron_mass_mₑ": "over 50", "electron_masses_by_direction_mₑ": {"along a": 49, "normal to the ac plane": "over 50", "at 2° from the normal to the ab plane": "over 50"}, "electron_density_of_states_mass_mₑ": 30, "effective_density_of_conduction_states_at_300_K_per_cm3": 4e+21, "conduction_bottom_at": "zone-boundary point k = (−0.5, 0.5, 0.5)", "distance_to_the_next_conduction_band_eV": 0.03, "hole_mass_mₑ": 14, "hole_masses_by_direction_mₑ": {"at 6° from a": 8.3, "at 6° from the normal to the ac plane": 12, "at 2° from the normal to the ab plane": "over 50"}, "hole_density_of_states_mass_mₑ": 11, "effective_density_of_valence_states_at_300_K_per_cm3": 9.4e+20, "valence_top_at": "zone-boundary point k = (0.5, −0.5, 0)", "distance_to_the_next_valence_band_eV": 0.17}, "structure": {"cell": {"a": 5.044, "b": 5.338, "c": 10.11, "alpha": 89.42, "beta": 97.24, "gamma": 104.84}, "sites": [["Li", "2i", 0.0464, 0.4383, 0.7708], ["U", "1a", 0, 0, 0], ["U", "1h", 0.5, 0.5, 0.5], ["As", "2i", 0.4141, 0.0161, 0.7418], ["O", "2i", 0.1803, 0.4964, 0.3972], ["O", "2i", 0.189, 0.8284, 0.8364], ["O", "2i", 0.2302, 0.308, 0.9747], ["O", "2i", 0.2755, 0.8594, 0.1661], ["O", "2i", 0.286, 0.257, 0.6729], ["O", "2i", 0.4587, 0.8285, 0.6195]], "relaxed_in": "r²SCAN", "starting_structure": "a calculated one from the Materials Project"}, "ground_state": {"method": "r²SCAN", "program": "dft", "energy_above_hull_meV_per_atom": 0, "magnetic_order": "none"}, "notes_on_the_results": {"notes": ["The conduction band comes within 0.02 eV of its bottom at the zone-boundary point k = (0.5, −0.5, 0) too.", "Electrons, whose edge lies at the zone-boundary point k = (−0.5, 0.5, 0.5): 48.6 mₑ along a, 770 normal to the ac plane and 2800 at 2° from the normal to the ab plane, with a harmonic mean of 130. Their band comes within 0.02 eV of that edge at the zone-boundary point k = (0.5, −0.5, 0), where the gap counts as direct. Their density-of-states mass, with all bands and valleys, is 29.6 mₑ. At the edge's own wavevector, the next band lies 0.08 eV higher. Among the states within 0.1 eV of the edge, that vertical distance falls to about 0.03 eV.", "Holes, whose edge lies at the zone-boundary point k = (0.5, −0.5, 0): 8.27 mₑ at 6° from a, 12.4 at 6° from the normal to the ac plane and 77 at 2° from the normal to the ab plane, with a harmonic mean of 14.0. Their density-of-states mass, with all bands and valleys, is 11.2 mₑ. At the edge's own wavevector, the next band lies 0.34 eV lower. Among the states within 0.1 eV of the edge, that vertical distance falls to about 0.17 eV."], "on_the_method": {"known_error": "We have no test on bands as narrow as its electrons' and holes', whose masses depend strongly on the functional, and whose real carriers often hop as small polarons."}}, "run_times": {"this_property": ["r²SCAN single point with band energies, 4 runs (18 atoms, 40 k-points): from 14 s (bands at 100 k-points) to 26 s (bands at 320 k-points) on 16 vCPUs (AMD EPYC), summing to 83 s.", "BoltzTraP2, band interpolation and Boltzmann transport (18 atoms, 10 bands, 323 irreducible k-points): 6 s on 4 vCPUs (AMD EPYC).", "Together these used 23 vCPU-minutes."]}}